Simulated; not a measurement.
{"formula": "Mg3TeSe2", "space_group": "Cc", "property": "point defect", "of": {"defect": "Br on Se's site", "site": ["Se", "4a", 0.3928, 0.2544, 0.6339]}, "method": {"name": "HSE06 supercell at one k-point, with the atoms held where r²SCAN+rVV10 left them after a search in PBEsol, and corrected for its size", "program": "VASP 6.6.1, with our DFT code for the band gap and the permittivities, and pydefect 0.10.1 for the correction", "known_error": "Twenty donors' levels were 0.13 eV from measured ones on average, but the eight deeper than 0.1 eV were 0.3 off and the worst 1.2."}, "notes": ["Charges from +1 to −1 were calculated, in a supercell of 48 atoms whose images lie 11.4 Å apart. There, at one mean-value k-point, away from Γ, VASP relaxed eleven defect structures with PBEsol, and then, with r²SCAN+rVV10, the best at each charge that the defect held. A relaxation stops, often at its first step in the second functional, once it is predicted to gain under 4 meV more in the first or 8 meV in the second, and that gain is counted. One that runs out of steps may have up to 50 meV left. The size correction (after Kumagai and Oba) uses a static permittivity of 6.9 to 7.0 by axis. Of two sites it is on the one that is lowest at a charge of +1, by 0.00 eV in PBEsol. Its other charges were started only there, and on another site its levels may differ.", "Only the nearest neighbours are listed, so longer bonds may be left out.", "The remaining notes are on the crystal's structure and ground state.", "The gap in r²SCAN+rVV10 is typically 20 to 30% too narrow, by our tests.", "With spin–orbit coupling a gap in r²SCAN+rVV10 is usually too narrow, so it needn't be nearer the real one than the gap without."], "caution": "Some of these results are doubtful; see the notes after them.", "structure": {"cell": {"a": 7.461, "b": 12.939, "c": 7.452, "beta": 109.3}, "sites": [["Mg", "4a", 0, 0.0824, 0], ["Mg", "4a", 0.0262, 0.239, 0.5018], ["Mg", "4a", 0.031, 0.4057, 0.0222], ["Te", "4a", 0.3934, 0.086, 0.1308], ["Se", "4a", 0.3928, 0.2544, 0.6339], ["Se", "4a", 0.3947, 0.4175, 0.1332]], "relaxed_in": "r²SCAN+rVV10", "starting_structure": "a calculated one from the Alexandria database"}, "values": {"host_band_gap_eV": 3.24, "stable_charges": [1, 0], "transition_levels": [{"charges": "+1/0", "above_valence_band_eV": 3.18, "below_conduction_band_eV": 0.06, "kind": "shallow donor"}]}, "ground_state": {"method": "r²SCAN+rVV10", "program": "our DFT code", "energy_above_hull_meV_per_atom": 27, "magnetic_order": "none"}, "notes_on_the_results": {"notes": ["VASP then ran HSE06 on four of the defect's structures and on the perfect cell, with the atoms held. Those are the states that were stable in r²SCAN or might become so, and the hybrid hasn't tested any other charge. The valence-band top is the perfect cell's highest level, moved by r²SCAN's step from its k-point to the true top, and the gap of 3.2 eV is HSE06's by our DFT code. These values leave out spin–orbit coupling, which narrows the ground state's gap by 0.13 eV.", "As the Fermi level rises through the gap, the defect's charge goes from +1 to 0. (+1/0) is shallow: no deeper state of its electron was found, and a hydrogen-like model with a calculated band mass of 0.21 free-electron masses binds it by roughly 0.06 eV. No negative state was found to be stable in the gap (though the crossing (+1/−1) lies only 0.11 eV inside the conduction band).", "Counting from the valence-band top, the study from r²SCAN+rVV10's energies, in the same gap, has (+1/0) shallow, about 0.06 eV from the conduction-band bottom by a hydrogen-like model.", "At a charge of +1, it has 4 Mg at 2.75 to 2.82 Å, where Se had 4 Mg at 2.58 Å.", "A shallow level's depth isn't the hybrid's own, since the model takes its mass and permittivity from the study in r²SCAN. HSE06 often makes so wide a gap too narrow, by a few tenths of an eV or, in the widest, by over 2 eV, so levels may lie further from one edge or both than is given, and one just inside the true gap may be missed."]}, "run_times": {"this_property": ["Our DFT code, r²SCAN single point, 2 runs (12 atoms): 14 s (3×3×3 k-mesh) and 37 s (5×5×5 k-mesh) on 4 vCPUs (AMD EPYC).", "Our DFT code, r²SCAN single point with band energies (12 atoms, 3×3×3 k-mesh, bands at 77 k-points): 17 s on 16 vCPUs (AMD EPYC).", "Our DFT code, r²SCAN single point with band energies, 2 runs (12 atoms): 19 s (3×3×3 k-mesh, bands at 10 k-points) and 27 s (4×4×4 k-mesh, bands at 4 k-points) on 4 vCPUs (AMD EPYC).", "Our DFT code, HSE06 single point with band energies (12 atoms, 3×3×3 k-mesh, bands at 2 k-points): 2.1 min on 16 vCPUs (AMD EPYC).", "Our DFT code, r²SCAN DFPT Γ-point phonons, permittivity and Born charges with their ground state (12 atoms, 3×3×3 k-mesh, further k-points of its own for the field's response): 74 s on 16 vCPUs (AMD EPYC).", "pydefect, finite-size charge corrections, 12 runs: 2 to 3 s each on 4 vCPUs (AMD EPYC), summing to 31 s.", "Its runs, timed or not, include those on the perfect crystal, and the semilocal search for the defect's structures."]}}